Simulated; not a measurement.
{"formula": "Li6U2ZrN6", "space_group": "P-31m", "property": "electric field gradients and quadrupole couplings", "method": {"name": "r²SCAN", "program": "dft", "known_error": "In our tests on 74 crystals, none a known magnet or with a U, 83 quadrupole couplings lay typically 10% from the measured ones, but small ones can be far off, and in four salts with nearly degenerate d orbitals Fe's Mössbauer splittings were mostly 1.6 to 3 times too large."}, "notes": ["The gradients are for atoms at rest. Vzz is the tensor's principal value of largest size. A coupling is the size of eQVzz/h, for the isotope's tabulated quadrupole moment Q (Stone, IAEA, INDC(NDS)-0833, 2021).", "Spin–orbit coupling is left out, which can move the gradients at and beside U. In our tests it moved some heavy elements' by next to nothing, and Bi's in Bi₂Se₃ by over half.", "The gradients are those of the magnetic state, whose order, uneven filling of the orbitals or slight distortion can give a site a gradient or an asymmetry that the structure's symmetry forbids. Where it makes a site's atoms differ, the largest is given. An NQR line leaves out the hyperfine field of that order, which would split it.", "The remaining notes are on the crystal's structure and ground state.", "A partly filled 5f shell has several states in r²SCAN, and a calculation can end in one that is up to 0.1 eV per atom above the lowest, with another gap and another ranking of the magnetic orders. In our tests, r²SCAN's volumes for metals with moments on uranium ran from 4% too small to 7% too large. In our tests against measurement, r²SCAN bound U₂N₃ too strongly, by 0.12 to 0.15 eV per atom, though it had UN's formation energy right.", "DFT can miss strong correlation in the 5f bands of uranium, so the real states at the Fermi level may be quite different.", "r²SCAN can give a metal moments that are too large, or that the real one lacks, and can choose the wrong order."], "caution": "Some of these results are doubtful; see the notes after them.", "values": {"sites": {"Li": {"Vzz_1e21_V_per_m2": -0.09, "asymmetry": 0.77, "isotope": "7Li", "quadrupole_coupling_size_MHz": 0.087, "highest_NQR_line_MHz": 0.048}, "U": {"Vzz_1e21_V_per_m2": null}, "Zr": {"Vzz_1e21_V_per_m2": 3.75, "asymmetry": 0.0, "isotope": "91Zr", "quadrupole_coupling_size_MHz": 16.0, "highest_NQR_line_MHz": 4.79}, "N": {"Vzz_1e21_V_per_m2": 1.07, "asymmetry": 0.86, "Vzz_axis": "at 40° to its shortest bond (to Li)", "isotope": "14N", "quadrupole_coupling_size_MHz": 0.531, "highest_NQR_line_MHz": 0.513}}}, "structure": {"cell": {"a": 5.955, "c": 5.457}, "sites": [["Li", "6k", 0.327, 0, 0.3917], ["U", "2c", "1/3", "2/3", 0], ["Zr", "1a", 0, 0, 0], ["N", "6k", 0.3267, 0, 0.7748]], "relaxed_in": "r²SCAN", "starting_structure": "a calculated one, made by putting other elements into a structure from the Materials Project or the Crystallography Open Database and relaxing it with the learned potential PET-OMat"}, "ground_state": {"method": "r²SCAN", "program": "dft", "energy_above_hull_meV_per_atom": 33, "magnetic_order": "antiferromagnetic"}, "notes_on_the_results": {"notes": ["In 10²¹ V/m², Vzz comes out as +32.1 (asymmetry 0.00) at U. That isn't given as a value, since the f shell may be partly filled, and this calculation can't be relied on for which of its orbitals are filled.", "By Löwdin's projections, N's p orbital along the axis of Vzz holds 1.44 electrons, and the two across it 1.45 each on average. These counts move charge from anions to cations, so they compare only between sites with like neighbours, and to about 0.03 electron. In our tests an imbalance of under 0.2 electron followed the gradient poorly.", "At Li and Zr, a coarser mesh of k-points may change the gradient by up to a quarter, or by 0.04 × 10²¹ V/m² where it is small.", "Where the asymmetry is near 1, Vzz's sign and axis say little.", "The remaining notes are on the crystal's structure and ground state.", "The ground state's moments on uranium are the spins alone, without the orbital moments that spin–orbit coupling brings. The real moments on uranium, and their order, may be quite different, and in many such metals they vanish."]}, "run_times": {"this_property": ["r²SCAN single point with electric field gradients, 2 runs (30 atoms, spin-polarised): 33 s (405 k-points) and 39 s (196 k-points) on 16 vCPUs (Intel Xeon).", "r²SCAN single point (30 atoms, 324 k-points, spin-polarised): 60 s on 16 vCPUs (Intel Xeon).", "Together these used 35 vCPU-minutes."]}}